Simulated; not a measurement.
{"formula": "NiFeNbO4F2", "space_group": "Pm", "property": "refractive index and optical absorption", "method": {"name": "r²SCAN+U by independent particles, moved to HSE06's gap, without excitons, local fields, phonons or spin–orbit coupling", "program": "dft", "known_error": "We have no test on magnets, and in our tests on 54 other crystals with direct gaps over 1.2 eV, it missed the refractive index measured below the gap by 3% on average."}, "notes": ["In a magnet one shift for all transitions is crude, and those within an ion's own shell, which colour many such crystals, are missing. Its magnetic order, with its orbitals, has less symmetry than the given structure, and so adds to any difference between polarisations. Domains, or warmth, would average that part out.", "The onsets share the error of HSE06's gap. In our tests on 44 magnetic insulators of 3d metals, HSE06 missed the measured gap, mostly an edge of absorption, by 0.7 eV on average, and was usually too wide.", "The remaining notes are on the crystal's structure and ground state.", "In our tests on oxides, the gap in r²SCAN with a U missed measured ones by 0.5 eV on average, and was about as often too wide as too narrow.", "r²SCAN+U can choose the wrong magnetic order, or give one to a crystal that really has none."], "values": {"refractive_index_at_long_wavelengths": 2.1, "electronic_permittivity": 4.42, "refractive_index_at_589_nm": 2.19, "refractive_index_at_589_nm_by_polarisation": {"at 39° from c": 2.05, "at 39° from a": 2.24, "along b": 2.27}, "birefringence_at_long_wavelengths": 0.198, "birefringence_at_589_nm": 0.219, "abbe_number": 17, "onset_of_direct_absorption_at_1_per_μm_eV": 3.49, "onset_above_band_gap_eV": 0.21, "onset_of_direct_absorption_at_10_per_μm_eV": 3.97, "direct_absorption_at_589_nm_per_μm": 0, "efficiency_of_an_ideal_solar_cell_0.5_μm_thick_by_direct_absorption_percent": 1.5}, "structure": {"cell": {"a": 4.686, "b": 3.07, "c": 14.023, "beta": 90.35}, "sites": [["Ni", "1a", 0, 0, 0], ["Ni", "1b", 0.4931, 0.5, 0.8321], ["Fe", "1a", 0.9708, 0, 0.6538], ["Fe", "1a", 0.9786, 0, 0.3204], ["Nb", "1b", 0.4832, 0.5, 0.1567], ["Nb", "1b", 0.4764, 0.5, 0.4912], ["O", "1a", 0.3005, 0, 0.2295], ["O", "1a", 0.2993, 0, 0.5651], ["O", "1a", 0.69, 0, 0.1017], ["O", "1a", 0.6852, 0, 0.4361], ["O", "1b", 0.1903, 0.5, 0.3996], ["O", "1b", 0.2021, 0.5, 0.0633], ["O", "1b", 0.7922, 0.5, 0.2669], ["O", "1b", 0.7918, 0.5, 0.6], ["F", "1a", 0.2948, 0, 0.8932], ["F", "1a", 0.6967, 0, 0.7649], ["F", "1b", 0.1833, 0.5, 0.7299], ["F", "1b", 0.7973, 0.5, 0.9303]], "relaxed_in": "r²SCAN+U (U = 2.4 eV on Ni and 2.5 eV on Fe)", "starting_structure": "a calculated one from the Materials Project"}, "ground_state": {"method": "r²SCAN+U", "program": "dft", "energy_above_hull_meV_per_atom": 33, "magnetic_order": "antiferromagnetic"}, "notes_on_the_results": {"notes": ["Every transition is moved up by 0.96 eV, which makes the least direct gap 3.35 eV, as in HSE06. The band gap in HSE06 is 3.27 eV, and without phonons nothing is absorbed between the two.", "The transition across r²SCAN+U's least direct gap is forbidden or nearly so: its Kane energy 2|p|²/m is under 0.01 eV. The first transition at that point whose mean Kane energy is 1 eV or more lies 2.84 eV higher.", "Some polarisation reaches 1 per μm at 3.36 eV, and at 3.50 eV all of them do, a spread of 0.14 eV. The first polarisation lies at 3° from c and the last at 42° from a, 44° apart. In between, the strongest absorption falls back to 0.77 per μm, at 3.47 eV.", "Up to 10 eV, the mean ε₂, smoothed, has peaks of 5.5 at 5.8 eV and 3.2 at 9.6 eV."]}, "run_times": {"this_property": ["HSE06 single point with band energies (36 atoms, 24 k-points, bands at 6 k-points, spin-polarised): 2.8 min on 32 vCPUs (AMD EPYC).", "r²SCAN+U single point with independent-particle optics, with its SCF unconverged, 2 runs (36 atoms, 100 k-points, 154 empty bands, spin-polarised): 19 to 26 min each on 16 vCPUs (AMD EPYC).", "r²SCAN+U single point with independent-particle optics (36 atoms, 100 k-points, 154 empty bands, spin-polarised): 1.9 h on 32 vCPUs (Intel Xeon).", "r²SCAN+U single point with independent-particle optics (36 atoms, 100 k-points, 1 k-point for the optics, 109 empty bands, spin-polarised): 13 min on 16 vCPUs (AMD EPYC).", "Together these used 78 vCPU-hours."]}}